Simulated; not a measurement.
{"formula": "Pd6AuGe", "space_group": "P4/mmm", "property": "plasma frequency and Fermi velocity", "method": {"name": "r²SCAN", "program": "The DFT code and BoltzTraP2 26.3.1", "known_error": "In our tests on 28 metals, its plasma frequencies missed the measured ones by 13% in the median and were mostly too high, most of all in the magnets Fe and FeSn, at 1.7 and 2.6 times the measured."}, "notes": ["BoltzTraP2 interpolated the bands from 1014 irreducible k-points. The sums over the Fermi surface are at 300 K, without spin–orbit coupling. The plasma frequency is Drude's, unscreened. All electrons are taken to have one mean free path λ, which isn't calculated. Correlations that make electrons heavier are left out."], "structure": {"cell": {"a": 4.035, "c": 7.443}, "sites": [["Pd", "1a", 0, 0, 0], ["Pd", "1b", 0, 0, 0.5], ["Pd", "4i", 0, 0.5, 0.2631], ["Au", "1c", 0.5, 0.5, 0], ["Ge", "1d", 0.5, 0.5, 0.5]], "relaxed_in": "r²SCAN", "starting_structure": "a calculated one from the Alexandria database"}, "values": {"plasma_frequency_eV": 4.54, "rms_fermi_velocity_1e5_m_per_s": 4.08, "resistivity_times_mean_free_path_1e-16_ohm_m2": 10.9, "lowest_plasma_frequency_eV": 4.45, "highest_plasma_frequency_eV": 4.72, "resistivity_times_mean_free_path_along_best_axis_1e-16_ohm_m2": 9.9, "resistivity_times_mean_free_path_along_worst_axis_1e-16_ohm_m2": 11.4}, "ground_state": {"method": "r²SCAN", "program": "dft", "energy_above_hull_meV_per_atom": 60, "magnetic_order": "none"}, "notes_on_the_results": {"notes": ["The plasma frequency is 4.45 eV in the ab plane and 4.72 along c, with a root mean square of 4.54. On their own k-mesh, these sums have 0.72 states per eV and atom at the Fermi level.", "The resistivity times λ is 11.4 × 10⁻¹⁶ Ω m² in the ab plane and 9.90 along c, with a harmonic mean of 10.9."]}, "run_times": {"this_property": ["r²SCAN single point with band energies, 2 runs (8 atoms, 384 k-points): 17 s (bands at 72 k-points) and 23 s (bands at 168 k-points) on 4 vCPUs (AMD EPYC).", "r²SCAN single point with band energies, 5 runs (8 atoms, 384 k-points): from 8 s (bands at 405 k-points) to 15 s (bands at 320 k-points) on 16 vCPUs (AMD EPYC), summing to 63 s.", "BoltzTraP2, band interpolation and Boltzmann transport, 4 runs (8 atoms, 8 bands): from 9 s (168 irreducible k-points) to 15 s (1,014 irreducible k-points) on 4 vCPUs (AMD EPYC), summing to 44 s.", "Together these used 22 vCPU-minutes."]}}